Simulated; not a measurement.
{"formula": "Ba3SrIn4", "space_group": "P4/mmm", "property": "relaxed structure and formation energy", "method": {"name": "r²SCAN", "program": "dft", "known_error": "On alloys and other crystals with few anions or none in our tests, it missed measured formation enthalpies by 0.05 eV per atom and volumes by 1.5% on average. Its competing phases and elements may have used any of our builds. Put on one zero, their energies agreed within 0.13 meV per atom in nine of ten, but about one magnetic run in fifty ended in another state."}, "notes": ["A learned potential took the relaxation's first steps, and DFT finished it. No distortion of lower symmetry was looked for, except any that an order of spins or orbitals brings, so the crystal may be unstable against one.", "The hull is built from a list of measured and predicted phases of these elements, in the same method. Most of those were relaxed by a learned potential and then loosely by DFT, which in a few left the potential's cell as it was.", "A label such as Ba1 counts that element's sites, in the structure's order.", "The formation energy is relative to bcc Ba, fcc Sr (ferromagnetic in r²SCAN, unlike the real metal; the moments lower that metal by about 8 meV per Sr atom) and tetragonal In.", "Our list of phases has no other structure of this formula, so none was compared."], "caution": "Some of these results are doubtful; see the notes after them.", "values": {"formation_energy_eV_per_atom": -0.535, "energy_above_hull_meV_per_atom": 41, "cohesive_energy_eV_per_atom": 2.72, "band_gap_eV": 0.0, "states_at_fermi_level_per_eV_per_atom": 0.11, "unenhanced_sommerfeld_coefficient_mJ_per_K2_per_mol_of_atoms": 0.27, "density_g_per_cm3": 5.25, "volume_Å3_per_atom": 37.89, "magnetic_order": "antiferromagnetic", "kind_of_order_is_decided_in_this_method": true, "net_moment_μB_per_formula_unit": 0.0, "dimensions_of_bonding": 3, "is_polar": false, "nearest_neighbours_Å": {"Sr–In": 3.52, "Ba–In": 3.67}, "neighbours": {"Ba1": "8 In at 3.67 Å and 6 Ba (4 at 4.23 and 2 at 4.35 Å)", "Ba2": "8 In (4 at 3.73 and 4 at 3.76 Å), 1 Sr at 4.13 Å and 5 Ba (4 at 4.23 and 1 at 4.35 Å)", "Sr": "8 In at 3.52 Å and 2 Ba at 4.13 Å", "In1": "8 Ba (4 at 3.67 and 4 at 3.73 Å)", "In2": "4 Sr at 3.52 Å, 1 In at 3.70 Å and 4 Ba at 3.76 Å"}, "lowest_mixture_of_other_formulas": [{"formula": "BaIn", "space_group": "Cmcm", "share_of_atoms": 0.75, "formation_energy_eV_per_atom": -0.579, "structure_is_from": "the Materials Project"}, {"formula": "SrIn", "space_group": "Fdd2", "share_of_atoms": 0.25, "formation_energy_eV_per_atom": -0.564, "structure_is_from": "the Materials Project"}], "energy_above_that_mixture_meV_per_atom": 41}, "structure": {"cell": {"a": 4.228, "c": 16.958}, "sites": [["Ba", "1a", 0, 0, 0], ["Ba", "2g", 0, 0, 0.2566], ["Sr", "1b", 0, 0, 0.5], ["In", "2h", 0.5, 0.5, 0.1254], ["In", "2h", 0.5, 0.5, 0.391]], "relaxed_in": "r²SCAN", "before_relaxation": {"source": "a calculated one from the Alexandria database", "space_group": "P4/mmm", "cell": {"a": 4.225, "c": 16.976}, "sites": [["Ba", "1a", 0, 0, 0], ["Ba", "2g", 0, 0, 0.2568], ["Sr", "1b", 0, 0, 0.5], ["In", "2h", 0.5, 0.5, 0.1236], ["In", "2h", 0.5, 0.5, 0.3919]]}}, "notes_on_the_results": {"notes": ["The states at the Fermi level are averaged over about 0.1 eV. Its bands overlap so little that this average may be what gives it most of them, so they and the Sommerfeld coefficient are only rough.", "The relaxed crystal is itself among the listed phases, one from Alexandria.", "Only some starts reach its moments, and DFT often gives such a metal moments that the real one lacks, so this one's may not be real.", "It has no gap, as the valence and conduction bands overlap, by at least 0.07 eV."]}, "run_times": {"relaxation_and_ground_state": ["The learned potential PET-MAD, first guess at the structure, which DFT may not use (8 atoms): 12 s on 4 vCPUs (Intel Xeon).", "r²SCAN single point, 10 runs (8 atoms): from 11 s (144 k-points, light settings) to 38 s (144 k-points, spin-polarised, light settings) on 4 vCPUs (AMD EPYC), summing to 3.9 min.", "r²SCAN single point, 20 runs (16 atoms, 72 k-points, spin-polarised, light settings): 10 to 28 s each on 16 vCPUs (AMD EPYC), summing to 4.9 min.", "r²SCAN relaxation, 5 runs: from 9 s (8 atoms, 243 k-points, 6 steps) to 34 s (16 atoms, 100 k-points, spin-polarised, 6 steps) on 16 vCPUs (AMD EPYC), summing to 1.7 min.", "r²SCAN single point with band energies, 3 runs (16 atoms, 144 k-points, spin-polarised): from 34 s (bands at 21 k-points) to 45 s (bands at 63 k-points) on 16 vCPUs (AMD EPYC), summing to 1.9 min.", "Together these used 2.6 vCPU-hours."]}}